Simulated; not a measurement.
{"formula": "HoRh3B", "space_group": "Pm-3m", "property": "Raman spectrum", "method": {"name": "harmonic modes at Γ, from force constants by displacements in r²SCAN", "program": "Our DFT code, with our own scripts for the modes and their symmetries", "known_error": "In our tests on 8 metals, half of 23 measured Raman lines were met within 2.1%, but three were 13 to 15% off."}, "notes": ["Scattering by magnons is left out.", "The k-points can move a metal's low modes far: in our tests a denser mesh raised one by half in one metal, and made a large imaginary one real in another.", "Our tests of these vibrations against measurement had no crystal with a partly filled 4f shell in the core.", "The remaining notes are on the crystal's structure and ground state.", "Ho is calculated as trivalent, with its 4f electrons held in the core, so their moment and levels are left out. Its PAW file is pslibrary's, regenerated with an added f projector that was set by agreement with VASP."], "caution": "The crystal's structure or ground state is in some doubt; see the notes after the results.", "structure": {"cell": {"a": 4.159}, "sites": [["Ho", "1a", 0, 0, 0], ["Rh", "3c", 0, 0.5, 0.5], ["B", "1b", 0.5, 0.5, 0.5]], "relaxed_in": "r²SCAN", "starting_structure": "a measured one from the Crystallography Open Database"}, "values": {"lines_allowed_by_symmetry": 0, "strongest_line_cm-1": null, "strongest_line_percent_of_area": null, "strongest_line_efficiency_1e-9_per_cm_per_sr": 0, "total_efficiency_1e-9_per_cm_per_sr": 0, "lines": [], "optical_modes_by_where_symmetry_allows_them": {"infrared": "3T1u", "neither Raman nor infrared": "T2u"}}, "ground_state": {"method": "r²SCAN", "program": "our DFT code", "energy_above_hull_meV_per_atom": 0, "magnetic_order_without_4f_moments": "ferromagnetic", "kind_of_order_is_decided_in_this_method": false}, "notes_on_the_results": {"notes": ["There is no first-order Raman line. Weaker scattering by pairs of phonons isn't calculated.", "A separate calculation of its harmonic spectrum, by frozen waves, found no imaginary mode at its own wavevectors.", "The remaining notes are on the crystal's structure and ground state.", "The magnetic order is undecided, since the lowest states are too close to rank with confidence. DFT often gives a metal weak moments, outside its 4f shells, that the real one lacks, so this one's may not be real. In the real crystal, ordered 4f spins can induce such weak moments, and set their order."]}, "run_times": {"this_property": ["Our DFT code, r²SCAN finite-difference Γ-point phonons with their ground state (5 atoms, 1,372 k-points, spin-polarised): 62 s on 16 vCPUs (AMD EPYC)."]}}